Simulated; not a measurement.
{"material": "amorphous Si₆₄Al₃₆ oxynitride with 55% N", "nominal_atomic_percent": {"Al": 14.83, "N": 32.34, "O": 26.46, "Si": 26.37}, "how_its_cells_were_made": "The learned potential PET-MAD-S 1.6 cooled 6 melts of about 101 atoms (starting temperature 3700 to 4200 K) at 82 to 92 K/ps, with its pressure corrected to DFT's, to 45% of their starting temperature, and then to 300 K in a few ps. VASP, in r²SCAN+rVV10 without spin, then relaxed each glass's atoms and volume at 0 K. Springs kept the hot anions from pairing. So fast a quench leaves more disorder than a real glass has, and the composition may really crystallise or unmix.", "cells": 6, "density": {"method": "The volume that VASP's r²SCAN+rVV10 gave after the learned potential's quench.", "known_error": "It was 4% from the measured density (root mean square) in 45 oxide glasses and dense films.", "g_per_cm3": 2.97}, "thermal_conductivity": {"method": "Calculated by the harmonic theory of Allen and Feldman, in r²SCAN+rVV10 without spin, by our plane-wave PAW DFT code. That relaxed each cell's atoms again at its volume, to 0.003 eV/Å, and found its force constants by perturbation theory, at 500 eV and Γ. They were interpolated to 4×4×4 wavevectors, with the long-ranged forces of the Born charges. A mode's diffusivity sums its couplings to the others by the heat flux, and we gave that sum's delta function a Gaussian's standard deviation of 1.6 to 1.7 meV, which is four spacings of the lower half of the modes. The modes have Bose–Einstein statistics, and the structure is frozen at every temperature. Anharmonicity, the long free paths of sound waves, any electrons' heat and a film's interfaces are left out.", "known_error": "It usually reads low, and it failed its check on films. For about 55 bulk oxide glasses at room temperature, it gave a median 0.8 of the measured value, and 0.65 to 1.1 for eight in ten. About a quarter of those were measured as diffusivities, which we multiplied by our own heat capacities. For 19 oxide and nitride films the median was 0.8 too, but that range was 0.5 to 1.6, and it predicted the changes between one laboratory's films no better than assuming none. In–Zn and In–Ga–Zn oxides read 0.45 to 0.75, and no oxide of Hf or Zr could be checked. Other temperatures are nearly unchecked, and the cold values can be much lower still, as Si₃N₄'s was at 100 K.", "numerical_tests": "In tests on three to fourteen oxide cells each, other k-points, a higher cutoff or HSE06 moved the value at 300 K by under 2%. Twice the atoms moved Al₂O₃'s by 2%, and SiO₂'s by −1 ± 8%. VASP's force constants, with our own sum, agreed within 3% in two cells.", "cautions": ["Some of these results are doubtful; see the notes after them."], "at_300_k_w_per_m_k": 1.3, "its_standard_error_over_the_cells": 0.03, "by_cell_at_300_k_w_per_m_k": {"1": 1.33, "2": 1.35, "3": 1.38, "4": 1.27, "5": 1.21, "6": 1.27}, "thermal_diffusivity_at_300_k_mm2_per_s": 0.606, "by_temperature_w_per_m_k": {"100 K": 0.496, "150 K": 0.789, "200 K": 1.01, "250 K": 1.18, "300 K": 1.3, "400 K": 1.47, "500 K": 1.57, "600 K": 1.63}, "notes_on_the_results": {"cautions": ["In cells 1, 3, 4 and 6, halving or doubling the Gaussian changes the value at 100 K by 12 to 15%."]}}, "minimum_thermal_conductivity": {"method": "Cahill and Pohl's formula, for comparison, with the speeds of sound from Voigt's averages of VASP's r²SCAN+rVV10 elastic constants. For those a learned potential proposed how the ions follow a strain.", "known_error": "For about 75 oxides and nitrides, the value at 300 K was a median 1.0 times the measured one, and 0.7 to 1.6 for eight in ten. Such cells' Young's moduli average about a fifth under the measured ones, so the speeds are probably a tenth low.", "longitudinal_and_transverse_speeds_km_per_s": [8.64, 4.94], "at_300_k_w_per_m_k": 1.5, "at_high_temperature_w_per_m_k": 2.0}, "thermodynamics": {"method": "Our harmonic sums over the same r²SCAN+rVV10 modes of our DFT code, at constant volume.", "known_error": "They weren't checked against measurements. They leave out anharmonicity, expansion, the glass transition and the configurational entropy.", "heat_capacity_j_per_g_k": {"100 K": 0.195, "150 K": 0.354, "200 K": 0.498, "250 K": 0.622, "300 K": 0.725, "400 K": 0.877, "500 K": 0.976, "600 K": 1.04}, "vibrational_entropy_at_300_k_j_per_k_and_mole_of_atoms": 11.6, "zero_point_energy_mev_per_atom": 104.0}, "vibrations": {"method": "Our sums over the same harmonic r²SCAN+rVV10 modes and Allen–Feldman diffusivities of our DFT code, with the cells pooled. A participation ratio is 1 where all atoms share a mode's energy equally.", "known_error": "They weren't checked against measurements. In four cells of various glasses, VASP's wavenumbers agreed within about 5 cm⁻¹ (root mean square). So small a cell describes the lowest band poorly, and overstates a localised mode's participation ratio.", "columns": ["per cent of the modes", "their mean diffusivity in mm²/s", "per cent of the conductivity at 300 K", "their mean participation ratio at Γ", "per cent of the infrared intensity at Γ, by the Born charges of every cell"], "by_wavenumber_per_cm": {"0 to 100": [1.6, 1.793, 8.1, 0.26, 0.1], "100 to 200": [8.8, 0.875, 20.8, 0.44, 1.0], "200 to 300": [13.0, 0.718, 23.4, 0.46, 2.3], "300 to 400": [13.8, 0.643, 19.9, 0.47, 4.7], "400 to 500": [11.7, 0.52, 11.8, 0.47, 7.6], "500 to 600": [9.3, 0.443, 6.7, 0.41, 7.7], "600 to 700": [9.2, 0.342, 4.2, 0.37, 10.5], "700 to 800": [7.9, 0.212, 1.8, 0.26, 13.1], "800 to 900": [7.7, 0.204, 1.3, 0.2, 19.1], "900 to 1000": [7.3, 0.223, 1.0, 0.17, 16.8], "1000 to 1100": [6.0, 0.258, 0.7, 0.16, 12.1], "1100 to 1200": [3.3, 0.228, 0.3, 0.1, 4.4], "1200 to 1300": [0.4, 0.08, 0.0, 0.03, 0.6]}}, "dielectric_response": {"method": "Perturbation theory in r²SCAN+rVV10 by our DFT code, on a shifted 2×2×2 mesh, with the ions' part from the harmonic modes at Γ. One soft mode can dominate that part in a cell, so these are medians over every cell.", "known_error": "These weren't themselves checked against measurements. In 356 oxide cells both constants were a median 2% above those of a method in VASP, whose static constant erred by about 25% against measured oxides. That one was 1.6 to 1.8 times too high for five of nine films with much La or Zr, and only 0.4 to 0.6 of the four highest measured constants, those of Nb₂O₅, SrTa₂O₆, LaLuO₃ and a bismuth borate.", "electronic_dielectric_constant": 3.41, "static_dielectric_constant": 7.99, "mean_born_charges_e": {"Al": 2.82, "N": -2.3, "O": -1.96, "Si": 3.2}}, "run_times": ["r²SCAN+rVV10 relaxation, perturbation theory with a field and Allen–Feldman sums in our DFT code, 6 runs (97 to 102 atoms): 337 to 446 s each on 16 vCPUs (AMD EPYC)."]}